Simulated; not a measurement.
{"formula": "RuAgSb6", "space_group": "C2/m", "property": "relaxed structure and formation energy", "method": {"name": "r²SCAN+rVV10", "program": "dft"}, "notes": ["A learned potential took the relaxation's first steps, and DFT finished it. No distortion of lower symmetry was looked for, except any that an order of spins or orbitals brings, so the crystal may be unstable against one.", "The values with spin–orbit coupling rest on a further run, with no atom moved. All the others leave it out.", "The hull is built from a list of measured and predicted phases of these elements, in the same method. Most of those were relaxed by a learned potential and then loosely by DFT, which in a few left the potential's cell as it was.", "In our tests the cohesive energies of 22 transition metals missed by 0.4 eV per atom on average, and a compound carries its elements' errors in proportion.", "The states at the Fermi level are averaged over about 0.1 eV.", "A label such as Sb1 counts that element's sites, in the structure's order.", "The formation energy is relative to hcp Ru, fcc Ag and rhombohedral Sb.", "Our list of phases has no other structure of this formula, so none was compared."], "structure": {"cell": {"a": 13.325, "b": 9.392, "c": 9.479, "beta": 134.18}, "sites": [["Ru", "4e", 0.25, 0.25, 0], ["Ag", "4f", 0.25, 0.25, 0.5], ["Sb", "4i", 0.1399, 0, 0.2913], ["Sb", "4i", 0.1694, 0, 0.0173], ["Sb", "8j", 0.0105, 0.3467, 0.856], ["Sb", "8j", 0.1508, 0.1562, 0.6631]], "relaxed_in": "r²SCAN+rVV10", "before_relaxation": {"source": "a calculated one from the Alexandria database", "space_group": "C2/m", "cell": {"a": 13.48, "b": 9.494, "c": 9.589, "beta": 134.19}, "sites": [["Ru", "4e", 0.25, 0.25, 0], ["Ag", "4f", 0.25, 0.25, 0.5], ["Sb", "4i", 0.1379, 0, 0.2896], ["Sb", "4i", 0.1709, 0, 0.018], ["Sb", "8j", 0.0112, 0.3458, 0.8571], ["Sb", "8j", 0.1515, 0.156, 0.6643]]}}, "values": {"formation_energy_eV_per_atom": -0.038, "energy_above_hull_meV_per_atom": 73, "cohesive_energy_eV_per_atom": 3.37, "band_gap_eV": 0.0, "states_at_fermi_level_per_eV_per_atom": 0.44, "unenhanced_sommerfeld_coefficient_mJ_per_K2_per_mol_of_atoms": 1.03, "density_g_per_cm3": 7.33, "volume_Å3_per_atom": 26.59, "magnetic_order": "none", "formation_energy_with_spin_orbit_eV_per_atom": -0.037, "band_gap_with_spin_orbit_eV": 0.0, "states_at_fermi_level_with_spin_orbit_per_eV_per_atom": 0.43, "dimensions_of_bonding": 3, "is_polar": false, "nearest_neighbours_Å": {"Ru–Sb": 2.61, "Ag–Sb": 2.74}, "neighbours": {"Ru": "6 Sb (2 at 2.61, 2 at 2.62 and 2 at 2.63 Å) [octahedron, angles 84 to 96°]", "Ag": "6 Sb (2 at 2.74, 2 at 2.79 and 2 at 2.82 Å) [octahedron, angles 80 to 100°]", "Sb1": "2 Ag at 2.74 Å and 2 Sb at 2.89 and 2.96 Å", "Sb2": "2 Ru at 2.63 Å and 2 Sb at 2.89 and 2.96 Å", "Sb3": "1 Ru at 2.61 Å, 1 Ag at 2.82 Å and 2 Sb at 2.88 and 2.93 Å", "Sb4": "1 Ru at 2.62 Å, 1 Ag at 2.79 Å and 2 Sb at 2.90 and 2.93 Å"}, "lowest_mixture_of_other_formulas": [{"formula": "Sb", "share_of_atoms": 0.5}, {"formula": "RuSb2", "space_group": "Pnnm", "share_of_atoms": 0.375, "formation_energy_eV_per_atom": -0.296, "structure_is_from": "the Materials Project"}, {"formula": "Ag", "share_of_atoms": 0.125}], "energy_above_that_mixture_meV_per_atom": 73}, "notes_on_the_results": {"notes": ["No lower state came from starting with parallel or opposed spins."], "on_the_method": {"known_error": "On compounds with a large volume per atom in our tests, it missed measured formation enthalpies by 0.06 eV per atom and volumes by 1.7% on average. Its competing phases and elements may have used any of our builds. Put on one zero, their energies agreed within 0.13 meV per atom in nine of ten, but about one magnetic run in fifty ended in another state."}}, "run_times": {"relaxation_and_ground_state": ["The learned potential PET-MAD, first guess at the structure, which DFT may not use (16 atoms): 13 s on 4 vCPUs (AMD EPYC).", "r²SCAN+rVV10 single point, 12 runs: from 11 s (16 atoms, 96 k-points, light settings) to 48 s (32 atoms, 48 k-points, spin-polarised, light settings) on 16 vCPUs (Intel Xeon), summing to 5.7 min.", "r²SCAN+rVV10 relaxation (16 atoms, 105 k-points, 6 steps): 35 s on 16 vCPUs (Intel Xeon).", "r²SCAN+rVV10 single point with band energies (16 atoms, 105 k-points, bands at 171 k-points): 52 s on 16 vCPUs (Intel Xeon).", "r²SCAN+rVV10 single point with density of states (16 atoms, 45 k-points, 360-point k-mesh for the density of states): 39 s on 16 vCPUs (Intel Xeon).", "r²SCAN+rVV10+SOC single point with density of states (16 atoms, 45 k-points, 360-point k-mesh for the density of states): 96 s on 16 vCPUs (Intel Xeon).", "Together these used 2.5 vCPU-hours."]}}